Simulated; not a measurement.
{"formula": "C22H40N14S4", "space_group": "P-1", "property": "electric field gradients and quadrupole couplings", "method": {"name": "r²SCAN+rVV10", "program": "dft", "known_error": "In our tests on 74 crystals, 83 quadrupole couplings of various elements lay typically 10% from the measured ones, and within 25% four times in five, though small ones can be far off."}, "notes": ["The gradients are for atoms at rest. Vzz is the tensor's principal value of largest size. A coupling is the size of eQVzz/h, for the isotope's tabulated quadrupole moment Q (Stone, IAEA, INDC(NDS)-0833, 2021). A site's number counts its element's sites in the structure's order.", "Our tests had no ²H, and no ¹⁴N in a molecule. Where water or a CH₃, NH₃ or NH₄ group turns, a measured coupling is an average, and can be far smaller.", "The remaining notes are on the crystal's structure and ground state.", "In a crystal of molecules, the gap in r²SCAN+rVV10 was typically 35 to 45% narrower than by G₀W₀ in our tests."], "caution": "Some of these results are doubtful; see the notes after them.", "structure": {"cell": {"a": 7.701, "b": 9.039, "c": 11.018, "alpha": 89.23, "beta": 82.3, "gamma": 86.54}, "sites": [["C", "2i", 0.014, 0.2048, 0.1172], ["C", "2i", 0.0441, 0.8909, 0.6649], ["C", "2i", 0.0448, 0.5608, 0.2846], ["C", "2i", 0.0459, 0.0995, 0.2066], ["C", "2i", 0.214, 0.0839, 0.9749], ["C", "2i", 0.2422, 0.9769, 0.064], ["C", "2i", 0.3133, 0.0738, 0.8493], ["C", "2i", 0.3478, 0.7613, 0.395], ["C", "2i", 0.4232, 0.5698, 0.8007], ["C", "2i", 0.4276, 0.8862, 0.45], ["C", "2i", 0.4218, 0.0295, 0.4015], ["H", "2i", 0.0225, 0.6712, 0.1221], ["H", "2i", 0.0443, 0.1465, 0.3969], ["H", "2i", 0.0822, 0.7029, 0.8615], ["H", "2i", 0.0842, 1.0003, 0.6329], ["H", "2i", 0.1107, 0.4277, 0.4251], ["H", "2i", 0.1583, 0.8129, 0.6582], ["H", "2i", 0.1909, 0.5307, 0.1179], ["H", "2i", 0.2332, 0.3913, 0.281], ["H", "2i", 0.2325, 0.1164, 0.7811], ["H", "2i", 0.2463, 0.7148, 0.4611], ["H", "2i", 0.2799, 0.387, 0.8107], ["H", "2i", 0.2866, 0.7982, 0.3153], ["H", "2i", 0.3325, 0.8814, 0.0399], ["H", "2i", 0.3198, 0.5303, 0.6447], ["H", "2i", 0.3611, 0.9597, 0.8284], ["H", "2i", 0.3596, 0.0536, 0.3201], ["H", "2i", 0.3811, 0.4213, 0.9409], ["H", "2i", 0.4284, 0.1405, 0.8424], ["H", "2i", 0.4474, 0.672, 0.3691], ["H", "2i", 0.45, 0.6869, 0.6387], ["N", "2i", 0.0898, 0.5909, 0.1659], ["N", "2i", 0.0964, 0.1977, 0.0027], ["N", "2i", 0.1336, 0.4498, 0.3337], ["N", "2i", 0.1603, 0.9838, 0.1777], ["N", "2i", 0.3475, 0.4545, 0.858], ["N", "2i", 0.3969, 0.5973, 0.6854], ["N", "2i", 0.493, 0.1411, 0.4504], ["S", "2i", 0.123, 0.3392, 0.6294], ["S", "2i", 0.4512, 0.3189, 0.1267]], "relaxed_in": "r²SCAN+rVV10", "starting_structure": "a measured one from the Crystallography Open Database"}, "values": {"sites": {"C1": {"Vzz_1e21_V_per_m2": 2.62, "asymmetry": 0.6}, "C2": {"Vzz_1e21_V_per_m2": 0.8, "asymmetry": 0.44}, "C3": {"Vzz_1e21_V_per_m2": 3.17, "asymmetry": 0.3}, "C4": {"Vzz_1e21_V_per_m2": 2.89, "asymmetry": 0.5}, "C5": {"Vzz_1e21_V_per_m2": 2.96, "asymmetry": 0.59}, "C6": {"Vzz_1e21_V_per_m2": 2.93, "asymmetry": 0.5}, "C7": {"Vzz_1e21_V_per_m2": 0.85, "asymmetry": 0.91}, "C8": {"Vzz_1e21_V_per_m2": 0.95, "asymmetry": 0.85}, "C9": {"Vzz_1e21_V_per_m2": 3.23, "asymmetry": 0.27}, "C10": {"Vzz_1e21_V_per_m2": 2.96, "asymmetry": 0.6}, "C11": {"Vzz_1e21_V_per_m2": 2.95, "asymmetry": 0.65}, "H1": {"Vzz_1e21_V_per_m2": 3.09, "asymmetry": 0.2, "isotope": "2H", "quadrupole_coupling_size_MHz": 0.214, "highest_NQR_line_MHz": 0.171}, "H2": {"Vzz_1e21_V_per_m2": 2.75, "asymmetry": 0.03, "isotope": "2H", "quadrupole_coupling_size_MHz": 0.19, "highest_NQR_line_MHz": 0.144}, "H3": {"Vzz_1e21_V_per_m2": 2.78, "asymmetry": 0.08, "isotope": "2H", "quadrupole_coupling_size_MHz": 0.192, "highest_NQR_line_MHz": 0.148}, "H4": {"Vzz_1e21_V_per_m2": 2.74, "asymmetry": 0.03, "isotope": "2H", "quadrupole_coupling_size_MHz": 0.189, "highest_NQR_line_MHz": 0.143}, "H5": {"Vzz_1e21_V_per_m2": 3.22, "asymmetry": 0.18, "isotope": "2H", "quadrupole_coupling_size_MHz": 0.222, "highest_NQR_line_MHz": 0.177}, "H6": {"Vzz_1e21_V_per_m2": 2.82, "asymmetry": 0.05, "isotope": "2H", "quadrupole_coupling_size_MHz": 0.195, "highest_NQR_line_MHz": 0.148}, "H7": {"Vzz_1e21_V_per_m2": 3.51, "asymmetry": 0.18, "isotope": "2H", "quadrupole_coupling_size_MHz": 0.243, "highest_NQR_line_MHz": 0.193}, "H8": {"Vzz_1e21_V_per_m2": 3.13, "asymmetry": 0.19, "isotope": "2H", "quadrupole_coupling_size_MHz": 0.216, "highest_NQR_line_MHz": 0.172}, "H9": {"Vzz_1e21_V_per_m2": 2.7, "asymmetry": 0.03, "isotope": "2H", "quadrupole_coupling_size_MHz": 0.187, "highest_NQR_line_MHz": 0.141}, "H10": {"Vzz_1e21_V_per_m2": 2.78, "asymmetry": 0.04, "isotope": "2H", "quadrupole_coupling_size_MHz": 0.192, "highest_NQR_line_MHz": 0.146}, "H11": {"Vzz_1e21_V_per_m2": 3.36, "asymmetry": 0.17, "isotope": "2H", "quadrupole_coupling_size_MHz": 0.232, "highest_NQR_line_MHz": 0.184}, "H12": {"Vzz_1e21_V_per_m2": 2.67, "asymmetry": 0.04, "isotope": "2H", "quadrupole_coupling_size_MHz": 0.184, "highest_NQR_line_MHz": 0.14}, "H13": {"Vzz_1e21_V_per_m2": 2.71, "asymmetry": 0.07, "isotope": "2H", "quadrupole_coupling_size_MHz": 0.187, "highest_NQR_line_MHz": 0.144}, "H14": {"Vzz_1e21_V_per_m2": 3.19, "asymmetry": 0.18, "isotope": "2H", "quadrupole_coupling_size_MHz": 0.22, "highest_NQR_line_MHz": 0.175}, "H15": {"Vzz_1e21_V_per_m2": 2.73, "asymmetry": 0.04, "isotope": "2H", "quadrupole_coupling_size_MHz": 0.188, "highest_NQR_line_MHz": 0.143}, "H16": {"Vzz_1e21_V_per_m2": 2.74, "asymmetry": 0.06, "isotope": "2H", "quadrupole_coupling_size_MHz": 0.189, "highest_NQR_line_MHz": 0.145}, "H17": {"Vzz_1e21_V_per_m2": 3.17, "asymmetry": 0.18, "isotope": "2H", "quadrupole_coupling_size_MHz": 0.219, "highest_NQR_line_MHz": 0.174}, "H18": {"Vzz_1e21_V_per_m2": 2.76, "asymmetry": 0.02, "isotope": "2H", "quadrupole_coupling_size_MHz": 0.191, "highest_NQR_line_MHz": 0.144}, "H19": {"Vzz_1e21_V_per_m2": 2.81, "asymmetry": 0.03, "isotope": "2H", "quadrupole_coupling_size_MHz": 0.194, "highest_NQR_line_MHz": 0.147}, "H20": {"Vzz_1e21_V_per_m2": 2.7, "asymmetry": 0.2, "isotope": "2H", "quadrupole_coupling_size_MHz": 0.187, "highest_NQR_line_MHz": 0.15}, "N1": {"Vzz_1e21_V_per_m2": -7.56, "asymmetry": 0.35, "Vzz_axis": "at 89° to the line to its nearest atom, an H", "isotope": "14N", "quadrupole_coupling_size_MHz": 3.73, "highest_NQR_line_MHz": 3.13}, "N2": {"Vzz_1e21_V_per_m2": -9.48, "asymmetry": 0.4, "Vzz_axis": "at 59° to its shortest bond (to C)", "isotope": "14N", "quadrupole_coupling_size_MHz": 4.68, "highest_NQR_line_MHz": 3.99}, "N3": {"Vzz_1e21_V_per_m2": -7.03, "asymmetry": 0.38, "Vzz_axis": "at 88° to the line to its nearest atom, an H", "isotope": "14N", "quadrupole_coupling_size_MHz": 3.47, "highest_NQR_line_MHz": 2.93}, "N4": {"Vzz_1e21_V_per_m2": -10.3, "asymmetry": 0.45, "Vzz_axis": "at 58° to its shortest bond (to C)", "isotope": "14N", "quadrupole_coupling_size_MHz": 5.11, "highest_NQR_line_MHz": 4.4}, "N5": {"Vzz_1e21_V_per_m2": -7.22, "asymmetry": 0.34, "Vzz_axis": "at 86° to the line to its nearest atom, an H", "isotope": "14N", "quadrupole_coupling_size_MHz": 3.57, "highest_NQR_line_MHz": 2.98}, "N6": {"Vzz_1e21_V_per_m2": -6.48, "asymmetry": 0.49, "Vzz_axis": "at 89° to the line to its nearest atom, an H", "isotope": "14N", "quadrupole_coupling_size_MHz": 3.2, "highest_NQR_line_MHz": 2.79}, "N7": {"Vzz_1e21_V_per_m2": -9.48, "asymmetry": 0.42, "Vzz_axis": "at 59° to its shortest bond (to C)", "isotope": "14N", "quadrupole_coupling_size_MHz": 4.68, "highest_NQR_line_MHz": 4.0}, "S1": {"Vzz_1e21_V_per_m2": 21.9, "asymmetry": 0.4, "isotope": "33S", "quadrupole_coupling_size_MHz": 36.8, "highest_NQR_line_MHz": 18.9}, "S2": {"Vzz_1e21_V_per_m2": 21.7, "asymmetry": 0.41, "isotope": "33S", "quadrupole_coupling_size_MHz": 36.4, "highest_NQR_line_MHz": 18.7}}}, "ground_state": {"method": "r²SCAN+rVV10", "program": "dft", "energy_above_hull_meV_per_atom": 122, "magnetic_order": "none"}, "notes_on_the_results": {"notes": ["By Löwdin's projections, N2's p orbital along the axis of Vzz holds 1.60 electrons, and the two across it 1.14 each on average; N4's p orbital along the axis of Vzz holds 1.62 electrons, and the two across it 1.12 each on average; N7's p orbital along the axis of Vzz holds 1.59 electrons, and the two across it 1.14 each on average. These counts move charge from anions to cations, so they compare only between sites with like neighbours, and to about 0.03 electron. In our tests such counts followed large changes of a gradient, but not always those of about 10%.", "Where the asymmetry is near 1, Vzz's sign and axis say little."]}, "run_times": {"this_property": ["r²SCAN+rVV10 single point with electric field gradients (80 atoms, 60 k-points): 21 s on 16 vCPUs (AMD EPYC).", "r²SCAN+rVV10 single point (80 atoms, 60 k-points): 59 s on 16 vCPUs (Intel Xeon).", "Together these used 21 vCPU-minutes."]}}